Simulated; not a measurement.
{"formula": "CaCuV2O7", "space_group": "P2/c", "property": "Bader charges", "method": {"name": "r²SCAN+U (U = 3 eV on Cu and 1 eV on V), with Bader's analysis of the density", "program": "our DFT code", "known_error": "In our tests on over 100 crystals, our DFT code's and VASP's mean charges of an element differed by 0.01 e in the median, and by about 0.3 e at most, in perchlorates, where our DFT code's match a calculation with all the electrons."}, "notes": ["Sites are numbered by element in the order of the structure's list, and are given only where an element's atoms differ by 0.05 e or more.", "A Bader charge is not an oxidation state: in a salt it's usually smaller, and in an alloy it also counts how the atoms share the space.", "Our own script averages the atoms' charges, and gives any maximum of the density on a bond between two like atoms of a non-metal or metalloid to those atoms.", "The remaining notes are on the crystal's structure and ground state.", "In our tests on ten oxides and oxychlorides of divalent Cu, the gap in r²SCAN with a U missed measured ones by 0.4 eV on average, and was from 1.0 too narrow to 0.4 too wide.", "r²SCAN+U can choose the wrong magnetic order, or give one to a crystal that really has none."], "caution": "The crystal's structure or ground state is in some doubt; see the notes after the results.", "values": {"mean_charges_e": {"Ca": 1.66, "Cu": 1.28, "V": 2.3, "O": -1.08}, "charges_of_unlike_sites_e": {"O1": -1.09, "O2": -1.0, "O3": -1.1, "O4": -1.12, "O5": -1.14, "O6": -1.11, "O7": -1.02, "O8": -1.1, "O9": -1.1, "O10": -1.03, "O11": -1.07}, "mean_basin_volumes_Å3": {"Ca": 12.1, "Cu": 11.6, "V": 7.5, "O": 16.1}}, "structure": {"cell": {"a": 10.068, "b": 8.857, "c": 10.19, "beta": 91.51}, "sites": [["Ca", "2e", 0, 0.0657, 0.25], ["Ca", "4g", 0.3211, 0.4451, 0.9325], ["Cu", "2e", 0, 0.4432, 0.25], ["Cu", "4g", 0.3071, 0.065, 0.91], ["V", "4g", 0.0216, 0.2948, 0.5411], ["V", "4g", 0.3346, 0.204, 0.2116], ["V", "4g", 0.3368, 0.2529, 0.6174], ["O", "2f", 0.5, 0.147, 0.25], ["O", "4g", 0.0045, 0.124, 0.599], ["O", "4g", 0.02, 0.2856, 0.1228], ["O", "4g", 0.079, 0.4184, 0.8774], ["O", "4g", 0.1907, 0.3543, 0.5599], ["O", "4g", 0.2311, 0.0747, 0.283], ["O", "4g", 0.3081, 0.3744, 0.2697], ["O", "4g", 0.308, 0.2164, 0.0449], ["O", "4g", 0.3286, 0.2273, 0.7841], ["O", "4g", 0.3514, 0.091, 0.5347], ["O", "4g", 0.4514, 0.3793, 0.5754]], "relaxed_in": "r²SCAN+U (U = 3 eV on Cu and 1 eV on V)", "starting_structure": "a measured one from the Crystallography Open Database"}, "ground_state": {"method": "r²SCAN+U", "program": "our DFT code", "energy_above_hull_meV_per_atom": 4, "magnetic_order": "antiferromagnetic", "kind_of_order_is_decided_in_this_method": false}, "notes_on_the_results": {"notes": ["The remaining notes are on the crystal's structure and ground state.", "The magnetic order is undecided, since the lowest states are too close to rank with confidence."]}, "run_times": {"this_property": ["Our DFT code, r²SCAN+U single point with Bader charges (66 atoms, 48 k-points, spin-polarised): 9.6 min on 16 vCPUs (AMD EPYC)."]}}